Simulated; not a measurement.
{"formula": "Bi2AlS4I", "space_group": "C2/m", "property": "Bader charges", "method": {"name": "r²SCAN+rVV10, with Bader's analysis of the density", "program": "our DFT code", "known_error": "In our tests on over 100 crystals, our DFT code's and VASP's mean charges of an element differed by 0.01 e in the median, and by about 0.3 e at most, in perchlorates, where our DFT code's match a calculation with all the electrons."}, "notes": ["Sites are numbered by element in the order of the structure's list, and are given only where an element's atoms differ by 0.05 e or more.", "A Bader charge is not an oxidation state: in a salt it's usually smaller, and in an alloy it also counts how the atoms share the space.", "Our own script averages the atoms' charges, and gives any maximum of the density on a bond between two like atoms of a non-metal or metalloid to those atoms.", "The values leave out spin–orbit coupling.", "The remaining notes are on the crystal's structure and ground state.", "Without spin–orbit coupling, the gap in r²SCAN+rVV10 of a compound of Pb, Bi or Po can be far wider than the real one, as it is in PbTe and Bi₂Te₃.", "With spin–orbit coupling a gap in r²SCAN+rVV10 is usually too narrow, so it needn't be nearer the real one than the gap without."], "values": {"mean_charges_e": {"Bi": 1.33, "Al": 2.33, "S": -1.12, "I": -0.53}, "charges_of_unlike_sites_e": {"S1": -1.01, "S2": -1.22}, "mean_basin_volumes_Å3": {"Bi": 22.7, "Al": 5.0, "S": 27.7, "I": 43.0}}, "structure": {"cell": {"a": 12.049, "b": 3.821, "c": 9.902, "beta": 116.26}, "sites": [["Bi", "4i", 0.2098, 0, 0.7747], ["Al", "2a", 0, 0, 0], ["S", "4i", 0.1489, 0, 0.2555], ["S", "4i", 0.3904, 0, 0.056], ["I", "2d", 0, 0.5, 0.5]], "relaxed_in": "r²SCAN+rVV10", "starting_structure": "a calculated one, made by putting other elements into a structure from the Materials Project or the Crystallography Open Database and relaxing it with the learned potential PET-OMat"}, "ground_state": {"method": "r²SCAN+rVV10", "program": "our DFT code", "energy_above_hull_meV_per_atom": 38, "magnetic_order": "none"}, "run_times": {"this_property": ["Our DFT code, r²SCAN+rVV10 single point with Bader charges (8 atoms, 200 k-points): 19 s on 4 vCPUs (AMD EPYC)."]}}